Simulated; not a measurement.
{"formula": "RbF", "space_group": "Fm-3m", "property": "surface energy and band edges", "of": {"face": "(1 1 0)", "termination": "RbF, with RbF at 1.99 Å beneath it as cut"}, "method": {"name": "r²SCAN on a slab, with HSE06 for the band edges that are marked so", "program": "dft", "known_error": "In our tests on ten faces, ionisation energies were on average 0.4 eV off in HSE06 and 0.8 in r²SCAN, and up to 1.1 and 1.7 too low (MgO), and seven faces' affinities 0.3 and 0.4 eV off on average, and up to 0.9 and 1.2; the surface energy is untested."}, "notes": ["The band edges are the crystal's own, and leave out the face's states in the gap.", "The cut breaks 17.8 Rb–F (2.82 Å) bonds per nm², for the two new faces together.", "The slab is bare and stoichiometric. A learned potential (PET-OMat) chose its cut and starting positions, from which r²SCAN relaxed it, with its middle held. A reconstruction may have been missed.", "The remaining notes are on the crystal's structure and ground state.", "The gap of a halide in r²SCAN is typically 25 to 35% too narrow, by our tests."], "caution": "Some of these results are doubtful; see the notes after them.", "structure": {"cell": {"a": 5.635}, "sites": [["Rb", "4a", 0, 0, 0], ["F", "4b", 0.5, 0.5, 0.5]], "relaxed_in": "r²SCAN", "starting_structure": "a measured one from the Crystallography Open Database", "slab": {"atoms": 22, "thickness_A": 21.9, "surface_cell": {"a": 3.98, "b": 5.63, "gamma": 90.0}}}, "values": {"surface_energy_J_per_m2": 0.39, "ionisation_energy_eV": 6.25, "electron_affinity_eV": -0.12, "ionisation_energy_hse06_eV": 7.28, "electron_affinity_hse06_eV": -0.36, "filled_surface_states_above_valence_top_eV": 0.54, "tensile_surface_stress_averaged_over_directions_N_per_m": 0.3, "outer_atoms_move_out_from_slab_middle_A": {"Rb": -0.06, "F": -0.15}}, "ground_state": {"method": "r²SCAN", "program": "dft", "energy_above_hull_meV_per_atom": 0, "magnetic_order": "none"}, "notes_on_the_results": {"notes": ["The gap is wider than any in our tests, so the band edges may be off by more than in those.", "Another cut of this face gives 0.31 J/m²."]}, "run_times": {"this_property": ["The learned potential PET-OMat, first guess at the structure, which DFT may not use (2 atoms): 7 s on 4 vCPUs (Intel Xeon).", "The learned potential PET-OMat, screening and relaxations of candidate slabs, 3 runs (at most 128 atoms): from 25 s (1 face) to 43 s (7 faces) on 16 vCPUs (AMD EPYC), summing to 1.7 min.", "r²SCAN relaxation in a fixed cell, 3 runs (cell with vacuum): from 10 s (12 atoms, 25 k-points, 3 steps) to 13 s (16 atoms, 15 k-points, 4 steps) on 4 vCPUs (AMD EPYC), summing to 35 s.", "r²SCAN relaxation in a fixed cell, 7 runs (cell with vacuum): from 12 s (32 atoms, 9 k-points, 3 steps) to 35 s (64 atoms, 6 k-points, 4 steps) on 16 vCPUs (AMD EPYC), summing to 2.4 min.", "r²SCAN single point, 16 runs: from 5 s (2 atoms, 324 k-points) to 36 s (24 atoms, 16 k-points, cell with vacuum) on 4 vCPUs (AMD EPYC), summing to 4.5 min.", "r²SCAN single point, 4 runs (cell with vacuum): from 11 s (32 atoms, 16 k-points) to 38 s (64 atoms, 8 k-points) on 16 vCPUs (AMD EPYC), summing to 99 s.", "r²SCAN single point with band energies, 5 runs (cell with vacuum): from 10 s (16 atoms, 36 k-points, bands at 23 k-points) to 66 s (64 atoms, 8 k-points, bands at 18 k-points) on 16 vCPUs (AMD EPYC), summing to 2.7 min.", "r²SCAN single point with band energies, 2 runs (2 atoms, bands at 1 k-point): 3 s (6×6×6 k-mesh) and 4 s (5×5×5 k-mesh) on 4 vCPUs (AMD EPYC).", "HSE06 single point with band energies (2 atoms, 5×5×5 k-mesh, bands at 1 k-point): 5 s on 16 vCPUs (AMD EPYC).", "HSE06 single point, 5 runs (cell with vacuum): from 14 s (12 atoms, 16 k-points) to 51 s (48 atoms, 3 k-points) on 16 vCPUs (AMD EPYC), summing to 2.8 min.", "Together these used 3.4 vCPU-hours.", "These runs were for 5 cuts of its faces together."]}}